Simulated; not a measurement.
{"formula": "Co3AuSb12", "space_group": "R-3", "property": "orbital make-up of the electronic states", "method": {"name": "r²SCAN+rVV10, with Löwdin's projections of the states", "program": "our DFT code", "known_error": "In our tests on 61 crystals, our DFT code and VASP agreed within 0.05 eV on a centre and 1 point on a share nine times in ten, but another choice of orbitals often changes a share by 10 to 60% of itself, and typically moves a centre by 0.1 eV, or by 0.3 for an early metal's d and 0.7 for a metal's p."}, "notes": ["Our DFT code projects the states on free atoms' orbitals, made orthogonal by Löwdin's method, and our own script averages over energy, so counts and shares are approximate.", "A shell's centre is the mean energy of the middle 80% of its filled states, over all its element's atoms, and its marks are the means around their 10% and 90% points. Its count includes its share of the bonds, so a formally empty shell has one too.", "Energies are from the Fermi level, and states are counted down to −12 eV, or −17 for Sb 5s and Sb 5p. A shell may have gaps between its marks, so its centre is a mean and needn't be a level. Weight in a distant band can pull a mark far out, and the centre too.", "Densities of states are of both spins, and are converged to about 5%, except beside narrow peaks and in dips. Those at the Fermi level are averaged over about 0.1 eV, so beside a steep edge they take in its tail.", "The rest of the states lies in shells that aren't named, such as most elements' outer s, or in no orbital, as between the atoms. Most metals' empty p shells aren't projected on, so their neighbours' counts and shares take in part of that weight.", "These states are calculated without spin–orbit coupling, which would split Au 5d and Sb 5p.", "The remaining notes are on the crystal's structure and ground state.", "r²SCAN puts the magnetic metals Cr, Fe and Co too low in energy beside many of their compounds, so one that has been made can seem unstable, most of all where that element is among its competing phases."], "caution": "The crystal's structure or ground state is in some doubt; see the notes after the results.", "values": {"filled_shells": {"Co 3d": {"electrons_per_atom": 8.0, "centre_eV": -2.22, "lower_mark_eV": -3.8, "upper_mark_eV": -1.3}, "Au 5d": {"electrons_per_atom": 9.5, "centre_eV": -6.05, "lower_mark_eV": -7.2, "upper_mark_eV": -4.4}, "Sb 5s": {"electrons_per_atom": 1.7, "centre_eV": -9.81, "lower_mark_eV": -12.3, "upper_mark_eV": -4.8}, "Sb 5p": {"electrons_per_atom": 3.3, "centre_eV": -3.72, "lower_mark_eV": -8.1, "upper_mark_eV": -1.4}}, "states_at_the_fermi_level_per_eV_per_atom": 0.44, "mean_states_per_eV_per_atom_in_ranges_from_the_fermi_level": {"−1.5 to 0 eV": 0.37, "−0.3 to 0 eV": 0.3, "0 to 0.3 eV": 0.56, "0 to 1.5 eV": 0.53}, "shares_at_the_fermi_level_percent": {"Sb 5p": 45, "Co 3d": 34, "Sb 5s": 13, "Au 5d": 4, "the rest": 4}, "states_at_the_fermi_level_per_eV_per_atom_of_its_element": {"Co 3d": 0.79, "Au 5d": 0.28, "Sb 5s": 0.077, "Sb 5p": 0.26}}, "structure": {"cell": {"a": 13.046, "c": 7.914}, "sites": [["Co", "9d", 0.5, 0, 0.5], ["Au", "3b", 0, 0, 0.5], ["Sb", "18f", 0.0073, 0.1833, 0.3224], ["Sb", "18f", 0.0572, 0.7836, 0.115]], "relaxed_in": "r²SCAN+rVV10", "starting_structure": "a calculated one, made by putting other elements into a structure from the Materials Project or the Crystallography Open Database and relaxing it with the learned potential PET-OMat"}, "ground_state": {"method": "r²SCAN+rVV10", "program": "our DFT code", "energy_above_hull_meV_per_atom": 49, "magnetic_order": "ferromagnetic", "kind_of_order_is_decided_in_this_method": false}, "notes_on_the_results": {"notes": ["Within 1.5 eV of the Fermi level the density of states, per eV and atom and averaged over about 0.1 eV, is highest (1.21) at the lower end of that range. Within 1.5 eV of the Fermi level it is lowest (0.004) at −0.70 eV.", "The remaining notes are on the crystal's structure and ground state.", "The magnetic order is undecided, since the lowest states are too close to rank with confidence. DFT often gives a metal weak moments that the real one lacks, so this one's may not be real."]}, "run_times": {"this_property": ["Our DFT code, r²SCAN+rVV10 single point with density of states (16 atoms, 6×6×6 k-mesh, 10×10×10 k-mesh for the density of states, spin-polarised): 4.4 min on 16 vCPUs (Intel Xeon)."]}}